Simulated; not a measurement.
{"formula": "TaIrGe", "space_group": "F-43m", "property": "orbital make-up of the electronic states", "method": {"name": "r²SCAN, with Löwdin's projections of the states", "program": "our DFT code", "known_error": "In our tests on 61 crystals, our DFT code and VASP agreed within 0.05 eV on a centre and 1 point on a share nine times in ten, but another choice of orbitals often changes a share by 10 to 60% of itself, and typically moves a centre by 0.1 eV, or by 0.3 for an early metal's d and 0.7 for a metal's p."}, "notes": ["Our DFT code projects the states on free atoms' orbitals, made orthogonal by Löwdin's method, and our own script averages over energy, so counts and shares are approximate.", "A shell's centre is the mean energy of the middle 80% of its filled states, over all its element's atoms, and its marks are the means around their 10% and 90% points. Its count includes its share of the bonds, so a formally empty shell has one too.", "Energies are from the valence-band top, and states are counted down to −12 eV, or −17 for Ta 5d, Ge 4s and Ge 4p. A shell may have gaps between its marks, so its centre is a mean and needn't be a level. Weight in a distant band can pull a mark far out, and the centre too.", "The shares of the highest filled and the lowest empty state are means over any states that are degenerate with them. Those within 0.3 eV can differ, since a flatter band nearby can outweigh that state.", "The rest of the states lies in shells that aren't named, such as most elements' outer s, or in no orbital, as between the atoms. Most metals' empty p shells aren't projected on, so their neighbours' counts and shares take in part of that weight.", "These states are calculated without spin–orbit coupling, which would split Ir 5d and Ta 5d.", "The remaining notes are on the crystal's structure and ground state.", "In an intermetallic compound, boride, carbide or silicide of a transition metal, the gap in r²SCAN can be too wide as well as too narrow."], "structure": {"cell": {"a": 5.984}, "sites": [["Ta", "4a", 0, 0, 0], ["Ir", "4c", 0.25, 0.25, 0.25], ["Ge", "4b", 0.5, 0.5, 0.5]], "relaxed_in": "r²SCAN", "starting_structure": "a calculated one from the Alexandria database"}, "values": {"filled_shells": {"Ta 5d": {"electrons_per_atom": 3.8, "centre_eV": -2.38, "lower_mark_eV": -5.8, "upper_mark_eV": -0.4}, "Ir 5d": {"electrons_per_atom": 7.9, "centre_eV": -3.3, "lower_mark_eV": -5.0, "upper_mark_eV": -1.5}, "Ge 4s": {"electrons_per_atom": 1.4, "centre_eV": -8.93, "lower_mark_eV": -10.2, "upper_mark_eV": -3.4}, "Ge 4p": {"electrons_per_atom": 3.1, "centre_eV": -3.21, "lower_mark_eV": -5.7, "upper_mark_eV": -0.5}}, "shares_within_0.3_eV_of_the_valence_band_top_percent": {"Ta 5d": 40, "Ir 5d": 31, "Ge 4p": 22, "the rest": 7}, "shares_within_0.3_eV_of_the_conduction_band_bottom_percent": {"Ta 5d": 92, "Ge 4p": 4, "Ir 5d": 2, "the rest": 3}, "shares_of_the_highest_filled_state_percent": {"Ir 5d": 39, "Ta 5d": 35, "Ge 4p": 17, "the rest": 8}, "shares_of_the_lowest_empty_state_percent": {"Ta 5d": 98, "the rest": 2}}, "ground_state": {"method": "r²SCAN", "program": "our DFT code", "energy_above_hull_meV_per_atom": 0, "magnetic_order": "none"}, "run_times": {"this_property": ["Our DFT code, r²SCAN single point with density of states (3 atoms, 7×7×7 k-mesh, 16×16×16 k-mesh for the density of states): 13 s on 4 vCPUs (AMD EPYC)."]}}